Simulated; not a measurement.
{"formula": "Bi6NbO12", "space_group": "R-3", "property": "surface energy and work function", "of": {"face": "(1 1 -2 0)", "termination": "Bi, with O at 0.37 Å and O at 0.64 Å beneath it as cut"}, "method": {"name": "r²SCAN on a slab", "program": "dft", "known_error": "In our r²SCAN tests, work functions were 0.2 eV too low on average and up to 0.7 (37 faces of 16 crystals), and five elements' mean surface energies within 21% of measurement; compounds' are untested."}, "notes": ["The surface stress is rough: in our test on one face of a metal, it went from 0.8 to 1.9 N/m with the mesh and the thickness.", "The slab is bare and stoichiometric. A learned potential (PET-OMat) chose its cut and starting positions, from which r²SCAN relaxed it, with its middle held. A reconstruction may have been missed, and no other thickness was tried.", "The values leave out spin–orbit coupling."], "caution": "Some of these results are doubtful; see the notes after them.", "structure": {"cell": {"a": 10.321, "c": 9.462}, "sites": [["Bi", "18f", 0.0465, 0.2418, 0.6627], ["Nb", "3a", 0, 0, 0], ["O", "18f", 0.0412, 0.1772, 0.8824], ["O", "18f", 0.039, 0.2021, 0.3845]], "relaxed_in": "r²SCAN", "starting_structure": "a calculated one from the Alexandria database", "slab": {"atoms": 38, "thickness_A": 10.3, "surface_cell": {"a": 6.74, "b": 8.68, "gamma": 105.5}}}, "values": {"surface_energy_J_per_m2": 0.33, "work_function_eV": 5.24, "tensile_surface_stress_averaged_over_directions_N_per_m": 0.5, "outer_atoms_move_out_from_slab_middle_A": {"Bi": -0.12}}, "ground_state": {"method": "r²SCAN", "program": "dft", "energy_above_hull_meV_per_atom": 47, "magnetic_order": "none"}, "notes_on_the_results": {"notes": ["Relaxed in a learned potential, the crystal itself gains a little by distorting, which may have lowered this surface energy by up to 0.03 J/m².", "The atoms of so soft a crystal can stay where the learned potential left them, with forces under the limit, so the outer atoms' moves are unsure.", "The cut breaks 7.1 Bi–O (2.60 Å) bonds per nm², besides 14.2 Bi–O (2.79 to 2.82 Å) contacts, for the two new faces together.", "The remaining notes are on the crystal's structure and ground state.", "The ground state's Fermi level lies about 0.2 eV below a gap of about 3.1 eV, with 1 hole between them for every 19 atoms."]}, "run_times": {"this_property": ["The learned potential PET-OMat, first guess at the structure, which DFT may not use (19 atoms): 11 s on 4 vCPUs (AMD EPYC).", "The learned potential PET-OMat, screening and relaxations of candidate slabs, 5 runs: from 16 s (at most 112 atoms) to 6.5 min (at most 112 atoms, 12 faces) on 16 vCPUs, summing to 13 min.", "r²SCAN relaxation in a fixed cell, 3 runs (cell with vacuum): from 54 s (76 atoms, 16 k-points, 8 steps) to 10 min (114 atoms, 12 k-points, 14 steps) on 16 vCPUs (AMD EPYC), summing to 12 min.", "r²SCAN single point, 6 runs: from 39 s (76 atoms, 36 k-points, cell with vacuum) to 3.5 min (114 atoms, 27 k-points, cell with vacuum) on 16 vCPUs (AMD EPYC), summing to 8.4 min.", "Together these used 8.9 vCPU-hours.", "These runs were for 3 cuts of its faces together."]}}